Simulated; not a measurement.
{"formula": "Sc0.369Y0.631N", "space_group": "Fm-3m", "property": "random alloy", "of": {"alloy": "Sc1-xYxN", "x": 0.631}, "method": {"name": "r²SCAN on a special quasirandom cell of 130 atoms, at 0 K and without the entropy of mixing; the gap is HSE06's without spin–orbit coupling, self-consistent on one k-point, plus what a dense mesh adds in the end members, and with degenerate band edges averaged", "program": "The DFT code, and icet 4.0 for the arrangement", "known_error": "In our tests on 150 semiconductors to which it gave 1 to 4 eV, HSE06 missed the measured gap by 0.3 eV on average, and was up to about 1 eV too narrow in ionic ones; in 15 alloys, mostly of tetrahedral semiconductors, its bowing was 0.2 eV off on average."}, "notes": ["The distances are means over each shared site's 6 nearest atoms.", "The formation energy is relative to hcp Sc (ferromagnetic in r²SCAN, unlike the real metal; the moments lower it by about 40 meV per atom), hcp Y (ferromagnetic in r²SCAN, unlike the real metal; the moments lower it by about 40 meV per atom) and N₂ molecules.", "Our list of phases has no other structure of this formula, so none was compared."], "values": {"band_gap_eV": 1.06, "band_gap_with_spin_orbit_eV": 1.05, "gap_type": "indirect", "valence_top_at": "Γ", "conduction_bottom_at": "X", "least_direct_gap_eV": 1.66, "bowing_at_this_x_eV": -0.13, "end_members_gaps_in_this_structure_eV": {"ScN": 0.92, "YN": 1.1}, "mixing_energy_meV_per_atom": 59.9, "interaction_parameter_eV_per_shared_site": 0.514, "formation_energy_eV_per_atom": -1.981, "density_g_per_cm3": 5.34, "volume_Å3_per_atom": 13.49, "volume_above_vegards_law_percent": 0.7, "mean_nearest_neighbour_distances_Å": {"Sc–N": 2.34, "Y–N": 2.41}}, "structure": {"cell": {"a": 4.761}, "sites": [[{"Sc": 0.369, "Y": 0.631}, "4a", 0, 0, 0], ["N", "4b", 0.5, 0.5, 0.5]], "relaxed_in": "r²SCAN", "starting_structure": "one between the relaxed ScN and YN, both begun in the structure of ScN, which is a measured one from the Crystallography Open Database"}, "ground_state": {"method": "r²SCAN", "program": "dft", "energy_above_hull_meV_per_atom": 60}, "notes_on_the_results": {"notes": ["The structure is the supercell's average, in ScN's symmetry, and the atoms lie up to 0.13 Å from its sites. A learned potential took the relaxation's first steps, and DFT finished it."]}, "run_times": {"this_property": ["r²SCAN single point, 10 runs (2 atoms): from 2 s (7×7×7 k-mesh, spin-polarised) to 6 s (520 k-points) on 4 vCPUs (AMD EPYC), summing to 34 s.", "r²SCAN relaxation, 2 runs (2 atoms, 9×9×9 k-mesh, 4 steps): 2 to 5 s each on 4 vCPUs (AMD EPYC).", "r²SCAN relaxation (130 atoms, 2×2×2 k-mesh, 4 steps): 1.8 min on 16 vCPUs (AMD EPYC).", "r²SCAN single point with band energies, 6 runs (2 atoms): from 2 s (10×10×10 k-mesh, bands at 12 k-points) to 4 s (65 k-points, bands at 2 k-points) on 4 vCPUs (AMD EPYC), summing to 21 s.", "r²SCAN single point with band energies (130 atoms, 1 k-point, bands at 4 k-points): 31 s on 16 vCPUs (AMD EPYC).", "The learned potential PET-MAD, first guess at the structure, which DFT may not use (2 atoms): 16 s on 4 vCPUs (AMD EPYC).", "The learned potential PET-MAD, relaxations of the shaken end members, with the choice of their supercell (130 atoms): 33 s on 4 vCPUs (Intel Xeon).", "HSE06 single point with band energies, 4 runs (2 atoms, bands at 2 k-points): from 5 s to 10 s (both of those: 65 k-points) on 16 vCPUs (AMD EPYC), summing to 33 s.", "icet and the learned potential PET-MAD, search for a special quasirandom structure, and its relaxation to start DFT from (130 atoms): 34 s on 4 vCPUs (Intel Xeon).", "r²SCAN+SOC single point with band energies, 2 runs (2 atoms, 65 k-points, bands at 2 k-points): 5 to 6 s each on 4 vCPUs (AMD EPYC).", "HSE06 single point with unfolded bands (130 atoms, 1 k-point, bands at 2 k-points): 28 min on 16 vCPUs (AMD EPYC).", "Together these used 8.4 vCPU-hours.", "Its runs, timed or not, include those on its pure end members."]}}